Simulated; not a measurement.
{"formula": "GaS", "space_group": "P6_3/mmc", "property": "Seebeck coefficient against doping and temperature", "of": {"carriers": "electrons"}, "method": {"name": "Boltzmann equation at a constant relaxation time, on r²SCAN's bands with spin–orbit coupling and without rVV10", "program": "The DFT code and BoltzTraP2 26.3.1", "known_error": "In our only tests with gaps over 1 eV in r²SCAN, on three oxides and TiCoSb, whose gaps reach 2.2 eV, it fell short of all 14 measured coefficients, typically by a third. Our checks add no k-points between the lines that a note describes, so a value can occasionally be off by several times what they show, above all where many bands cross near an edge, as in a supercell."}, "notes": ["Each mass is that of one parabolic band with as many electrons and the same conductivity or Seebeck coefficient.", "The values without an axis are for grains of all orientations side by side.", "While one sign of carrier conducts, the coefficient depends on how the relaxation time changes with energy, and not on its length. The second set of values has scattering in proportion to the density of states, which in doped crystals missed measurements by more, nearly always falling short, and sometimes had the wrong sign.", "The highest power factor is sought among the dopings of 10¹⁷ to 10²¹ per cm³ that give the coefficient the carriers' own sign, and leave the Fermi level within 0.5 eV of the gap.", "Doping only moves the Fermi level in the static crystal's bands, which is crude at 10²¹ per cm³. Phonon drag and polarons are left out, and whether the crystal can be so doped or so heated isn't calculated.", "The remaining notes are on the crystal's structure and ground state.", "The gap in r²SCAN+rVV10 is typically 20 to 30% too narrow, by our tests."], "values": {"net_doping_per_cm3": [1e+18, 1e+19, 1e+20, 1e+21], "seebeck_coefficient_microvolt_per_K": {"300 K": [-604, -407, -216, -56], "600 K": [-682, -484, -287, -104], "900 K": [-725, -527, -330, -142]}, "seebeck_coefficient_with_scattering_by_density_of_states_microvolt_per_K": {"300 K": [-556, -359, -176, -48], "600 K": [-650, -452, -258, -80], "900 K": [-692, -494, -297, -106]}, "seebeck_coefficient_by_axis_microvolt_per_K": {"a": {"300 K": [-612, -414, -223, -59], "600 K": [-688, -489, -292, -106], "900 K": [-730, -531, -334, -144]}, "c": {"300 K": [-578, -381, -190, -40], "600 K": [-655, -457, -261, -87], "900 K": [-703, -505, -308, -129]}}, "conductivity_over_relaxation_time_1e18_per_ohm_m_s": {"300 K": [0.053, 0.53, 5.2, 45], "600 K": [0.048, 0.48, 4.7, 43], "900 K": [0.044, 0.44, 4.4, 40]}, "conductivity_over_relaxation_time_by_axis_1e18_per_ohm_m_s": {"a": {"300 K": [0.062, 0.62, 6.2, 58], "600 K": [0.059, 0.59, 5.9, 55], "900 K": [0.055, 0.55, 5.5, 51]}, "c": {"300 K": [0.036, 0.36, 3.3, 20], "600 K": [0.026, 0.26, 2.5, 18], "900 K": [0.021, 0.21, 2.1, 17]}}, "undoped_seebeck_coefficient_microvolt_per_K": {"900 K": null}, "undoped_seebeck_coefficient_with_scattering_by_density_of_states_microvolt_per_K": {"900 K": 586}, "undoped_seebeck_coefficient_by_axis_microvolt_per_K": {"a": {"900 K": -833}, "c": {"900 K": 804}}, "undoped_conductivity_over_relaxation_time_1e18_per_ohm_m_s": {"900 K": 8.9e-05}, "undoped_conductivity_over_relaxation_time_by_axis_1e18_per_ohm_m_s": {"a": {"900 K": 6.9e-05}, "c": {"900 K": 0.00013}}, "undoped_carriers_of_each_sign_per_cm3": {"900 K": 1000000000000000.0}, "fermi_level_above_the_conduction_band_bottom_eV": {"300 K": [-0.12, -0.06, 0.01, 0.14], "600 K": [-0.29, -0.17, -0.05, 0.13], "900 K": [-0.48, -0.3, -0.12, 0.11]}, "conductivity_mass_in_electron_masses": {"300 K": [0.53, 0.53, 0.54, 0.63], "600 K": [0.59, 0.59, 0.59, 0.66], "900 K": [0.64, 0.64, 0.65, 0.71]}, "seebeck_mass_in_electron_masses": {"300 K": [2.4, 2.4, 2.4, 1.9], "600 K": [2.1, 2.1, 2.1, 1.9], "900 K": [2.0, 2.0, 2.0, 1.9]}, "highest_power_factor_over_relaxation_time_1e10_W_per_m_K2_s": {"300 K": 27, "600 K": 54, "900 K": 82}, "doping_at_that_power_factor_per_cm3": {"300 K": 2e+20, "600 K": 4e+20, "900 K": 7e+20}, "seebeck_coefficient_at_that_power_factor_microvolt_per_K": {"300 K": -154, "600 K": -167, "900 K": -165}, "gap_of_these_bands_eV": 1.94}, "structure": {"cell": {"a": 3.581, "c": 15.507}, "sites": [["Ga", "4e", 0, 0, 0.1714], ["S", "4f", "1/3", "2/3", 0.1024]], "relaxed_in": "r²SCAN+rVV10", "starting_structure": "a calculated one from the Materials Project"}, "ground_state": {"method": "r²SCAN+rVV10", "program": "dft", "energy_above_hull_meV_per_atom": 0, "magnetic_order": "none"}, "notes_on_the_results": {"notes": ["The bands have a gap of 1.94 eV, against a gap of 1.94 eV without spin–orbit coupling.", "The sums count the calculated bands' states within 1.2 eV of the band edges, with BoltzTraP2's limit on the Fermi function's argument (fd._FD_XMAX) set to 60. For the second set, our script finds the mean squared velocity at each energy in bins of 0.005 meV, on up to eight randomly shifted k-meshes.", "BoltzTraP2 interpolated the bands from 319 k-points that symmetry leaves distinct, and misses further points near the edges by about 1 meV. The crystal's lattice planes lie up to 15.5 Å apart, so each k-point near a band edge was put on a line of 12 across the zone, at right angles to those planes. As a check, the sums were repeated with lines of half as many, and with a Fourier series that is smoother from one line to the next, each time with other random shifts. That changes the given tables of Seebeck coefficients and conductivities by 2% or less, with a coefficient's size taken as at least 86 μV/K and at most 500. Any that it changes by over 5%, or doesn't give, is null, as is an axis's coefficient wherever its conductivity is. So is any mass or power factor that rests on one, or itself changes by over 10%, or whose best doping isn't settled.", "The undoped values hang on the gap, and the coefficient above all on the assumption that electrons and holes have the same relaxation time. At 900 K they hold only for a perfect crystal, since a real one's defects can outnumber so few carriers. At 300 and 600 K so few carriers cross the gap that they aren't given."]}, "run_times": {"this_property": ["r²SCAN single point, 2 runs (8 atoms): 2 s (98 k-points) and 3 s (363 k-points) on 4 vCPUs (AMD EPYC).", "r²SCAN single point with band energies, 4 runs (8 atoms, 98 k-points): from 2 s (bands at 17 k-points) to 4 s (bands at 53 k-points) on 4 vCPUs (AMD EPYC), summing to 10 s.", "r²SCAN+SOC single point with band energies, 3 runs (8 atoms, 98 k-points): from 10 s (bands at 32 k-points) to 26 s (bands at 88 k-points) on 16 vCPUs (AMD EPYC), summing to 56 s.", "r²SCAN+SOC single point with band energies (8 atoms, 98 k-points, bands at 194 k-points): 11 min on 4 vCPUs (Intel Xeon).", "BoltzTraP2, band interpolation and Boltzmann transport, 3 runs (8 atoms, 6 bands): from 12 s (319 irreducible k-points) to 14 s (253 irreducible k-points) on 4 vCPUs (AMD EPYC), summing to 39 s.", "Together these used 62 vCPU-minutes."]}}